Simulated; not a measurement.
{"material": "amorphous SiO₂/largely crystalline HfO₂ with an oxide layer of 75% Nd and 25% Dy", "family": "dipole layers between amorphous silica and largely crystalline hafnia", "design": {"dopant": "Dy", "codopant": "Nd", "share": 75}, "added_cations_1e14_per_cm2": {"Dy": 1.81, "Nd": 5.44}, "method": "Learned potentials made this structure. NEP89 quenched the two films, and PET-MAD relaxed them, and then, with every mass set to 25 u, melted the middle of the stack at 5000 K, held it at 3200 K for 4.5 ps, cooled it to 1400 K in 9 ps and then to 100 K, and relaxed it. r²SCAN in our DFT code at 500 eV (PAW, Γ point, dipole correction) then relaxed it for up to 12 steps, towards 0.12 eV/Å. Atoms tagged 0 stayed where the potentials put them, and those tagged 2 moved as one body. The undoped stacks' and crystalline oxides' values were calculated beforehand in our DFT code, with the same PAW files. A threshold shift is the vacuum step of a blank, which is the same stack with a layer of HfO₂, less this stack's. The learned potential is poor for open 4f shells, so it melted Y in place of Dy, and only the DFT relaxation tells the two apart. There Dy is trivalent, with its 4f electrons held in the core, so their levels are left out of the gap. The learned potential is poor for open 4f shells, so it melted La in place of Nd, and only the DFT relaxation tells the two apart. There Nd is trivalent, with its 4f electrons held in the core, so their levels are left out of the gap.", "check_against_measurements": "This method missed its check: for six elements, differences between mean shifts were 0.32 V off, where 0.25 was allowed and predicting no change gives 0.44. That supports a large change's direction, and not its size. The other quantities are unchecked. Measured with Dy alone, in other stacks: about −0.25 V from a 1 nm cap, of which an unknown share reached the interface (Van Elshocht et al., Journal of Vacuum Science and Technology B 27, 209, 2009). No measured shift was compared for Nd.", "limits": "There is no silicon channel, gate metal or fixed charge, and the layer was put at the interface by hand. The potentials have no explicit long-range electrostatics. PET-MAD's energies favour large dipoles more than r²SCAN's do, so it probably exaggerates differences between layers. The slab's free faces can set its gap. The melt's height is fixed by an assumed volume for each oxide, which the added thickness mostly repeats.", "note": "This is one small glass. Its step scatters from glass to glass by 0.6 to 1.2 V, depending on the layer, so only the mean of many is a prediction. A state's shares are as our DFT code divides it among the atoms, and another division would give other shares.", "caution": "Some of these results are doubtful; see the notes after them.", "zero_of_the_shifts": "The blank only adds HfO₂ to HfO₂, which should shift nothing, yet its vacuum step lies 0.26 ± 0.05 V from that of the stack with no layer, for an unknown cause. So the zero of these shifts is unsure by about that much, and those from the blank were mostly more negative than the measured ones.", "threshold_shift_of_all_cells_V": {"mean": -0.584, "standard_error": 0.072, "cells": 128, "mean_from_the_stack_with_no_layer": -0.319}, "r2SCAN": {"vacuum_step_hafnia_less_silica_eV": -1.277, "slab_gap_eV": 4.175, "highest_filled_state_shares": {"O": 0.94, "Si": 0.0, "Hf": 0.02, "Nd": 0.02, "Dy": 0.01}, "lowest_empty_state_shares": {"O": 0.47, "Si": 0.02, "Hf": 0.47, "Nd": 0.05, "Dy": 0.0}, "threshold_shift_V": 0.302, "largest_force_left_eV_per_angstrom": 0.047, "dopants": {"Dy": {"effective_coordination_number": 5.78, "oxygen_bond_angstrom": 2.247, "share_of_its_oxygens_on_Si": 0.33, "share_of_its_oxygens_on_Hf": 0.67}, "Nd": {"effective_coordination_number": 5.23, "oxygen_bond_angstrom": 2.385, "share_of_its_oxygens_on_Si": 0.68, "share_of_its_oxygens_on_Hf": 0.32}}, "Si_O_Si_bridges": 39, "oxygens_on_one_Si": 18, "O_O_bonds": 0}, "structure_from_the_learned_potentials": {"cell_angstrom": [10.5, 10.5, 30.0], "elements": "O O O O O O Si O Si Si Si O O O O O Si Si Si O O O O O O Si Si Si O O O Si O O O O Si O O O O Si O O O O Si Si O O Si Si O O Si O O O O O Si Si Si Si O O O Si O O O Si O O Hf O O Hf O Hf O O O Hf O Hf O O O O Hf O Hf Hf Hf Hf O O O O O O Hf O O O Hf O Hf O O O O Hf O O Hf Hf O O O Hf O O Hf O Hf O O O Hf Hf O O O Hf Hf O O O O Hf O O O O O Nd O Nd O Nd Dy Nd O Nd O O O O Dy O O Nd", "tags": "10111001101101000101001001100010000101111001000010001111001111100101010121112212222122111221211121121122211112112222121221122112211122122111222111111111111111111111", "positions_angstrom": [[8.182, 2.487, 10.312], [5.072, 6.774, 6.75], [3.394, 6.938, 11.231], [7.177, 4.897, 10.739], [0.837, 7.903, 11.986], [7.881, 7.636, 6.413], [1.552, 8.604, 6.755], [9.476, 9.876, 12.255], [2.99, 5.731, 10.048], [4.148, 9.952, 6.588], [10.214, 8.954, 11.176], [6.621, 8.321, 11.225], [2.979, 3.093, 6.657], [2.53, 1.87, 12.169], [3.766, 5.393, 8.48], [9.77, 1.144, 8.844], [4.413, 2.364, 6.889], [4.213, 7.376, 14.856], [8.202, 1.289, 9.248], [3.134, 4.298, 10.805], [1.189, 4.68, 8.239], [5.832, 3.13, 6.581], [4.879, 1.833, 16.225], [2.469, 7.542, 7.62], [9.342, 5.638, 5.692], [2.525, 8.024, 12.21], [3.527, 0.526, 12.028], [9.357, 4.074, 6.138], [6.7, 7.83, 8.604], [0.802, 9.751, 7.619], [1.454, 6.326, 9.965], [0.252, 5.694, 9.1], [4.373, 0.968, 6.04], [9.897, 6.681, 8.1], [2.63, 5.498, 6.157], [0.861, 5.934, 15.195], [3.447, 0.871, 9.042], [9.058, 3.85, 12.334], [0.653, 9.85, 10.197], [4.213, 3.635, 13.165], [6.072, 4.422, 17.243], [7.42, 2.819, 6.86], [1.883, 1.278, 8.858], [6.525, 4.297, 14.576], [0.444, 3.66, 6.05], [4.423, 2.023, 8.477], [1.805, 4.212, 6.782], [0.62, 0.262, 8.858], [9.066, 8.204, 10.246], [3.784, 10.035, 8.18], [9.432, 7.019, 6.559], [6.34, 7.835, 7.027], [3.679, 5.964, 15.432], [9.77, 4.857, 10.082], [7.458, 8.65, 9.904], [5.56, 7.58, 14.034], [8.34, 2.939, 5.452], [7.462, 1.465, 7.794], [2.743, 9.598, 12.004], [4.03, 0.647, 10.507], [7.16, 4.412, 16.038], [8.55, 6.69, 17.353], [2.889, 3.504, 12.246], [3.541, 6.37, 7.205], [8.438, 3.956, 7.536], [7.612, 10.32, 9.729], [2.795, 9.296, 5.882], [8.509, 4.046, 10.803], [5.598, 9.187, 6.462], [4.677, 0.507, 13.122], [0.24, 7.899, 6.016], [9.788, 2.854, 16.448], [7.719, 3.067, 22.529], [0.727, 10.007, 20.314], [2.554, 6.664, 20.267], [8.836, 8.174, 20.797], [7.718, 10.068, 22.53], [3.88, 1.313, 23.027], [8.965, 10.102, 19.038], [1.215, 6.562, 24.122], [7.763, 1.315, 24.487], [10.247, 6.564, 22.728], [10.246, 3.064, 22.73], [2.734, 10.07, 20.194], [2.51, 4.813, 24.498], [1.215, 3.062, 24.122], [8.845, 3.222, 18.98], [2.087, 1.334, 19.165], [9.761, 1.357, 17.124], [7.762, 4.815, 24.485], [6.47, 3.062, 24.116], [5.605, 6.842, 18.824], [9.132, 4.814, 23.014], [10.108, 4.865, 19.196], [4.869, 4.962, 18.751], [7.595, 10.293, 20.424], [0.069, 1.313, 24.542], [8.89, 4.84, 20.93], [8.26, 6.91, 13.192], [5.323, 1.312, 24.548], [4.329, 8.28, 16.274], [7.763, 8.105, 17.206], [1.216, 10.062, 24.122], [0.068, 4.814, 24.544], [2.469, 6.566, 22.541], [8.776, 10.049, 14.958], [7.585, 3.186, 20.456], [8.169, 6.067, 18.821], [8.778, 10.035, 16.858], [10.245, 10.062, 22.731], [3.583, 4.863, 20.762], [8.878, 1.422, 20.962], [4.993, 10.063, 22.735], [6.469, 6.562, 24.116], [2.51, 1.316, 24.499], [5.322, 8.312, 24.547], [5.62, 8.662, 17.901], [9.133, 1.313, 23.015], [3.028, 5.836, 18.409], [2.468, 3.067, 22.539], [7.72, 6.567, 22.529], [7.19, 6.77, 20.407], [3.61, 8.291, 20.921], [2.51, 8.315, 24.496], [3.882, 8.312, 23.025], [0.013, 9.086, 17.327], [10.424, 8.492, 19.34], [5.322, 4.813, 24.547], [7.762, 8.314, 24.484], [6.45, 8.727, 19.954], [5.19, 1.315, 18.046], [2.795, 2.896, 20.322], [0.068, 8.312, 24.544], [4.993, 3.063, 22.735], [6.658, 10.391, 17.44], [6.47, 10.062, 24.117], [9.133, 8.313, 23.014], [4.283, 10.08, 18.585], [6.284, 4.784, 20.293], [2.014, 8.305, 18.965], [4.994, 6.562, 22.733], [3.88, 4.812, 23.026], [2.468, 10.069, 22.54], [3.757, 1.221, 20.986], [6.544, 1.465, 19.752], [0.579, 6.525, 20.113], [0.927, 3.576, 20.001], [6.348, 5.834, 12.602], [7.368, 1.265, 13.392], [9.476, 1.587, 13.231], [8.196, 3.154, 16.197], [2.165, 4.167, 15.325], [10.415, 1.494, 19.281], [7.224, 9.292, 13.296], [1.656, 4.22, 13.017], [10.185, 5.832, 13.187], [8.132, 5.734, 16.139], [0.057, 2.783, 15.02], [4.262, 2.999, 18.866], [2.927, 7.77, 13.794], [5.601, 2.203, 14.19], [10.148, 6.642, 17.713], [0.179, 3.892, 17.341], [1.773, 7.457, 16.708]]}, "structure_after_r2SCAN": {"cell_angstrom": [10.5, 10.5, 30.0], "elements": "O O O O O O Si O Si Si Si O O O O O Si Si Si O O O O O O Si Si Si O O O Si O O O O Si O O O O Si O O O O Si Si O O Si Si O O Si O O O O O Si Si Si Si O O O Si O O O Si O O Hf O O Hf O Hf O O O Hf O Hf O O O O Hf O Hf Hf Hf Hf O O O O O O Hf O O O Hf O Hf O O O O Hf O O Hf Hf O O O Hf O O Hf O Hf O O O Hf Hf O O O Hf Hf O O O O Hf O O O O O Nd O Nd O Nd Dy Nd O Nd O O O O Dy O O Nd", "tags": "10111001101101000101001001100010000101111001000010001111001111100101010121112212222122111221211121121122211112112222121221122112211122122111222111111111111111111111", "positions_angstrom": [[8.206, 2.508, 10.303], [5.072, 6.774, 6.75], [3.354, 6.928, 11.198], [7.081, 4.966, 10.475], [0.711, 7.9, 11.923], [7.881, 7.636, 6.413], [1.552, 8.604, 6.755], [9.36, 9.974, 12.129], [2.972, 5.723, 10.018], [4.148, 9.952, 6.588], [10.12, 8.987, 11.132], [6.524, 8.343, 11.15], [2.979, 3.093, 6.657], [2.244, 1.84, 11.906], [3.766, 5.393, 8.48], [9.77, 1.144, 8.844], [4.413, 2.364, 6.889], [4.096, 7.397, 14.677], [8.202, 1.289, 9.248], [3.076, 4.266, 10.728], [1.189, 4.68, 8.239], [5.832, 3.13, 6.581], [4.691, 1.98, 15.981], [2.469, 7.542, 7.62], [9.342, 5.638, 5.692], [2.412, 8.021, 12.106], [3.306, 0.54, 11.951], [9.357, 4.074, 6.138], [6.7, 7.83, 8.604], [0.802, 9.751, 7.619], [1.445, 6.341, 9.944], [0.252, 5.694, 9.1], [4.373, 0.968, 6.04], [9.897, 6.681, 8.1], [2.63, 5.498, 6.157], [0.734, 6.028, 14.884], [3.447, 0.871, 9.042], [8.766, 4.026, 12.294], [0.608, 9.82, 10.161], [3.698, 3.548, 13.251], [5.947, 4.55, 16.884], [7.42, 2.819, 6.86], [1.883, 1.278, 8.858], [6.304, 4.448, 14.205], [0.444, 3.66, 6.05], [4.423, 2.023, 8.477], [1.805, 4.212, 6.782], [0.62, 0.262, 8.858], [9.0, 8.197, 10.212], [3.784, 10.035, 8.18], [9.432, 7.019, 6.559], [6.34, 7.835, 7.027], [3.573, 5.987, 15.265], [9.759, 4.884, 10.097], [7.421, 8.671, 9.87], [5.433, 7.645, 13.845], [8.34, 2.939, 5.452], [7.462, 1.465, 7.794], [2.607, 9.578, 11.833], [4.027, 0.665, 10.513], [6.997, 4.55, 15.65], [8.381, 6.852, 16.942], [2.581, 3.458, 12.084], [3.541, 6.37, 7.205], [8.438, 3.956, 7.536], [7.587, 10.334, 9.715], [2.795, 9.296, 5.882], [8.395, 4.124, 10.703], [5.598, 9.187, 6.462], [4.297, 0.572, 13.175], [0.24, 7.899, 6.016], [9.634, 2.974, 16.086], [7.48, 3.244, 22.142], [0.514, 10.186, 19.927], [2.331, 6.834, 19.898], [8.638, 8.351, 20.422], [7.479, 10.246, 22.142], [3.641, 1.491, 22.639], [8.781, 10.269, 18.681], [0.976, 6.74, 23.734], [7.524, 1.493, 24.099], [10.008, 6.742, 22.34], [10.007, 3.242, 22.342], [2.508, 10.24, 19.815], [2.271, 4.99, 24.11], [0.976, 3.24, 23.734], [8.628, 3.398, 18.596], [1.896, 1.516, 18.768], [9.561, 1.518, 16.827], [7.523, 4.992, 24.097], [6.23, 3.239, 23.729], [5.434, 6.986, 18.453], [8.893, 4.991, 22.626], [9.904, 5.029, 18.798], [4.663, 5.139, 18.307], [7.394, 10.453, 20.044], [-0.17, 1.49, 24.155], [8.642, 5.043, 20.534], [8.214, 7.151, 13.041], [5.084, 1.489, 24.16], [4.121, 8.363, 16.037], [7.586, 8.265, 16.784], [0.976, 10.239, 23.735], [-0.171, 4.992, 24.156], [2.23, 6.744, 22.153], [8.576, 10.408, 14.662], [7.362, 3.36, 20.066], [7.99, 6.243, 18.412], [8.592, 10.204, 16.552], [10.006, 10.24, 22.343], [3.361, 5.044, 20.381], [8.658, 1.595, 20.58], [4.754, 10.24, 22.347], [6.23, 6.739, 23.728], [2.271, 1.494, 24.111], [5.083, 8.489, 24.16], [5.433, 8.827, 17.595], [8.894, 1.491, 22.627], [2.792, 6.016, 18.03], [2.228, 3.245, 22.151], [7.481, 6.744, 22.142], [7.009, 6.89, 20.017], [3.389, 8.462, 20.544], [2.271, 8.493, 24.108], [3.643, 8.49, 22.637], [-0.189, 9.218, 16.938], [10.232, 8.652, 18.946], [5.083, 4.99, 24.16], [7.522, 8.492, 24.096], [6.263, 8.871, 19.601], [4.945, 1.455, 17.786], [2.579, 3.084, 19.938], [-0.171, 8.489, 24.156], [4.754, 3.24, 22.347], [6.468, 10.555, 17.167], [6.23, 10.239, 23.729], [8.894, 8.49, 22.626], [4.065, 10.203, 18.262], [6.062, 4.934, 19.871], [1.793, 8.468, 18.599], [4.755, 6.739, 22.345], [3.641, 4.99, 22.638], [2.228, 10.246, 22.152], [3.537, 1.4, 20.596], [6.328, 1.638, 19.418], [0.361, 6.68, 19.728], [0.701, 3.737, 19.635], [6.435, 6.054, 12.378], [7.025, 1.274, 13.016], [9.156, 1.68, 13.023], [8.057, 3.296, 15.735], [2.004, 4.222, 14.984], [10.217, 1.674, 18.935], [7.083, 9.389, 13.152], [1.316, 4.239, 12.7], [10.073, 5.896, 12.978], [7.961, 5.874, 15.743], [-0.063, 2.811, 14.693], [4.038, 3.198, 18.492], [2.775, 7.815, 13.693], [5.375, 2.294, 13.973], [9.979, 6.78, 17.298], [0.012, 4.019, 16.976], [1.633, 7.527, 16.378]]}, "notes_on_the_results": {"known_limit": "Where our DFT code holds a lanthanide's 4f shell in the core, it uses pslibrary's PAW files with an added f projector. That projector was set by agreement with VASP, so a repeat in VASP isn't wholly independent. "}, "run_times": ["melt and quench of 2 cells with the learned potential PET-MAD, 64 runs (164 atoms): 2,217 to 6,336 s each on 4 vCPUs (AMD EPYC, Intel Xeon).", "r²SCAN relaxation in our DFT code, 128 runs (164 atoms): 153 to 1,060 s each on 16 vCPUs (AMD EPYC, Intel Xeon).", "HSE06 single point in our DFT code, 4 runs (164 atoms): 430 to 1,171 s each on 16 vCPUs (AMD EPYC, Intel Xeon)."]}